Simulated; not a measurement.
{"formula": "Cs7Au4F", "space_group": "C2/m", "property": "plasma frequency and Fermi velocity", "method": {"name": "r²SCAN", "program": "The DFT code and BoltzTraP2 26.3.1", "known_error": "In our tests on 28 metals, its plasma frequencies missed the measured ones by 13% in the median and were mostly too high, most of all in the magnets Fe and FeSn, at 1.7 and 2.6 times the measured."}, "notes": ["BoltzTraP2 interpolated the bands from 275 irreducible k-points. The sums over the Fermi surface are at 300 K, without spin–orbit coupling. The plasma frequency is Drude's, unscreened. All electrons are taken to have one mean free path λ, which isn't calculated. Correlations that make electrons heavier are left out.", "These are the figures of the magnetic order that is given, and can change much with that order."], "caution": "The crystal's structure or ground state is in some doubt; see the notes after the results.", "values": {"plasma_frequency_eV": 1.32, "rms_fermi_velocity_1e5_m_per_s": 2.44, "resistivity_times_mean_free_path_1e-16_ohm_m2": 74.2, "lowest_plasma_frequency_eV": 1.19, "highest_plasma_frequency_eV": 1.46, "resistivity_times_mean_free_path_along_best_axis_1e-16_ohm_m2": 61.2, "resistivity_times_mean_free_path_along_worst_axis_1e-16_ohm_m2": 92.6, "spin_polarisation_of_current_percent": 5}, "structure": {"cell": {"a": 18.709, "b": 5.938, "c": 13.088, "beta": 129.97}, "sites": [["Cs", "2a", 0, 0, 0], ["Cs", "4i", 0.1349, 0, 0.5453], ["Cs", "4i", 0.288, 0, 0.1542], ["Cs", "4i", 0.4336, 0, 0.7398], ["Au", "4i", 0.0838, 0, 0.7984], ["Au", "4i", 0.2201, 0, 0.3598], ["F", "2b", 0, 0.5, 0]], "relaxed_in": "r²SCAN", "starting_structure": "a calculated one from the Alexandria database"}, "ground_state": {"method": "r²SCAN", "program": "dft", "energy_above_hull_meV_per_atom": 47, "magnetic_order": "ferromagnetic", "kind_of_order_is_decided_in_this_method": false}, "notes_on_the_results": {"notes": ["The plasma frequency is 1.46 eV at 17° from [101], 1.29 along b and 1.19 at 8° from [10−1], with a root mean square of 1.32.", "The resistivity times λ is 61.2 × 10⁻¹⁶ Ω m² at 21° from [101], 75.2 along b and 92.6 at 4° from [10−1], with a harmonic mean of 74.2.", "The mean plasma frequency is 0.95 eV for the majority spin and 0.91 eV for the minority spin, which add in squares. In these sums the two spins have 0.25 and 0.27 states per eV and atom, with root-mean-square velocities of 2.55 and 2.34 × 10⁵ m/s. With one relaxation time, the current's spin polarisation is 5%, in favour of the majority spin.", "The remaining notes are on the crystal's structure and ground state.", "The magnetic order is undecided, since no order with opposed spins was tried. DFT often gives a metal weak moments that the real one lacks, so this one's may not be real."]}, "run_times": {"this_property": ["r²SCAN single point with band energies, 5 runs (12 atoms, 180 k-points, spin-polarised): from 59 s (bands at 43 k-points) to 2.7 min (bands at 320 k-points) on 16 vCPUs, summing to 7.3 min.", "BoltzTraP2, band interpolation and Boltzmann transport, 3 runs (12 atoms, 8 bands): from 3 s (43 irreducible k-points) to 3 s (275 irreducible k-points) on 4 vCPUs (AMD EPYC), summing to 9 s.", "Together these used 2.0 vCPU-hours."]}}